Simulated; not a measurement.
{"formula": "BaSnP2", "space_group": "I-42d", "property": "relaxed structure and formation energy", "method": {"name": "r²SCAN+rVV10", "program": "dft"}, "notes": ["A learned potential took the relaxation's first steps, and DFT finished it. No distortion of lower symmetry was looked for, except any that an order of spins or orbitals brings, so the crystal may be unstable against one.", "The values with spin–orbit coupling rest on a further run, with no atom moved. All the others leave it out.", "The hull is built from a list of measured and predicted phases of these elements, in the same method. Most of those were relaxed by a learned potential and then loosely by DFT, which in a few left the potential's cell as it was.", "The formation energy is relative to bcc Ba, grey Sn and black P (measured enthalpies usually start from red P or else from white P, which lies higher).", "Our list of phases has no other structure of this formula, so none was compared."], "caution": "Some of these results are doubtful; see the notes after them.", "structure": {"cell": {"a": 7.451, "c": 8.282}, "sites": [["Ba", "4a", 0, 0, 0], ["Sn", "4b", 0, 0, 0.5], ["P", "8d", 0.3235, 0.25, 0.125]], "relaxed_in": "r²SCAN+rVV10", "before_relaxation": {"source": "a calculated one from the Alexandria database", "space_group": "I-42d", "cell": {"a": 7.501, "c": 8.489}, "sites": [["Ba", "4a", 0, 0, 0], ["Sn", "4b", 0, 0, 0.5], ["P", "8d", 0.3232, 0.25, 0.125]]}}, "values": {"formation_energy_eV_per_atom": -0.708, "energy_above_hull_meV_per_atom": 66, "cohesive_energy_eV_per_atom": 3.9, "band_gap_eV": 1.07, "gap_is_direct": false, "least_direct_gap_eV": 1.34, "density_g_per_cm3": 4.59, "volume_Å3_per_atom": 28.74, "magnetic_order": "none", "formation_energy_with_spin_orbit_eV_per_atom": -0.706, "band_gap_with_spin_orbit_eV": 1.07, "least_direct_gap_with_spin_orbit_eV": 1.33, "dimensions_of_bonding": 3, "is_polar": false, "nearest_neighbours_Å": {"Sn–P": 2.5, "Ba–P": 3.22}, "neighbours": {"Ba": "8 P (4 at 3.22 and 4 at 3.85 Å) [distorted BaP₈ triangular dodecahedron]", "Sn": "4 P at 2.50 Å [SnP₄, with angles of 100 and 131°]", "P": "2 Sn at 2.50 Å (117° apart) and 4 Ba (2 at 3.22 and 2 at 3.85 Å)"}, "lowest_mixture_of_other_formulas": [{"formula": "Ba3Sn2P4", "space_group": "P2_1/c", "share_of_atoms": 0.45, "formation_energy_eV_per_atom": -0.964, "structure_is_from": "the Materials Project"}, {"formula": "BaP3", "space_group": "C2/m", "share_of_atoms": 0.4, "formation_energy_eV_per_atom": -0.849, "structure_is_from": "the Materials Project"}, {"formula": "Sn", "share_of_atoms": 0.15}], "energy_above_that_mixture_meV_per_atom": 66}, "notes_on_the_results": {"notes": ["Through its 8 P, Ba shares faces with 4 Ba, edges with 6 Sn, and corners with 12 Ba and 4 Sn. Through its 4 P, Sn shares edges with 6 Ba, and corners with 4 Ba and 4 Sn (Sn–P–Sn 117°).", "The relaxed crystal is itself among the listed phases, one built by analogy.", "No moments survive from a start with parallel spins.", "The band gap is indirect, from Γ to a point near k = (0.63, 0, 0). The least direct gap lies at Γ. Here k is in the reciprocal axes of the conventional cell.", "At its size, the gap in r²SCAN+rVV10 is typically 20 to 40% too narrow, by our tests, and can be under half the real one."], "on_the_method": {"known_error": "On compounds with a large volume per atom in our tests, it missed measured formation enthalpies by 0.06 eV per atom and volumes by 1.7% on average. Its competing phases and elements may have used any of our builds. Put on one zero, their energies agreed within 0.13 meV per atom in nine of ten, but about one magnetic run in fifty ended in another state."}}, "run_times": {"relaxation_and_ground_state": ["The learned potential PET-MAD, first guess at the structure, which DFT may not use (8 atoms): 14 s on 4 vCPUs (AMD EPYC).", "r²SCAN+rVV10 single point, 3 runs (8 atoms): from 5 s (3×3×3 k-mesh) to 14 s (45 k-points, spin-polarised) on 4 vCPUs (AMD EPYC), summing to 29 s.", "r²SCAN+rVV10 relaxation (8 atoms, 45 k-points, 5 steps): 12 s on 4 vCPUs (AMD EPYC).", "r²SCAN+rVV10 single point with band energies, 2 runs (8 atoms, 45 k-points): 4 s (bands at 10 k-points) and 12 s (bands at 35 k-points) on 4 vCPUs (AMD EPYC).", "r²SCAN+rVV10+SOC single point with band energies (8 atoms, 3×3×3 k-mesh, bands at 10 k-points): 7 s on 16 vCPUs (AMD EPYC).", "Together these used 6.6 vCPU-minutes."]}}